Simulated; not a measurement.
{"formula": "Ba3Bi2Se6", "space_group": "C2/m", "property": "surface energy and band edges", "of": {"face": "(0 0 1)", "terminations": ["Se, with Ba at 0.19 Å beneath it as cut", "Se, with Ba at 0.61 Å beneath it as cut"]}, "method": {"name": "r²SCAN+rVV10 on a slab, with HSE06 for the band edges that are marked so", "program": "dft", "known_error": "In our tests on ten faces, ionisation energies were on average 0.4 eV off in HSE06 and 0.8 in r²SCAN, and up to 1.1 and 1.7 too low (MgO), and seven faces' affinities 0.3 and 0.4 eV off on average, and up to 0.9 and 1.2; the surface energy is untested."}, "notes": ["The cut breaks 9.2 Ba–Se (3.10 to 3.42 Å) bonds per nm², for the two new faces together.", "The slab's two sides differ, so its energy and stress are their means, and any pair of numbers is in the order of the terminations.", "The slab is bare and stoichiometric. A learned potential (PET-OMat) chose its cut and starting positions, from which r²SCAN+rVV10 relaxed it, with its middle held. A reconstruction may have been missed.", "The remaining notes are on the crystal's structure and ground state.", "The ground state's band edges weren't searched for again with spin–orbit coupling, so its gap with that may be too wide. The ground state's two gaps alone don't show whether spin–orbit coupling has inverted the bands.", "Without spin–orbit coupling, the gap in r²SCAN+rVV10 of a compound of Pb, Bi or Po can be far wider than the real one, as it is in PbTe and Bi₂Te₃.", "With spin–orbit coupling a gap in r²SCAN+rVV10 is usually too narrow, unless the bands are inverted, so it needn't be nearer the real one than the gap without."], "caution": "Some of these results are doubtful; see the notes after them.", "structure": {"cell": {"a": 14.861, "b": 4.388, "c": 22.179, "beta": 92.66}, "sites": [["Ba", "4i", 0.0943, 0, 0.3674], ["Ba", "4i", 0.1573, 0, 0.7623], ["Ba", "4i", 0.3656, 0, 0.0455], ["Bi", "4i", 0.1001, 0, 0.1372], ["Bi", "4i", 0.3663, 0, 0.4498], ["Se", "2a", 0, 0, 0], ["Se", "2c", 0, 0, 0.5], ["Se", "4i", 0.1896, 0, 0.2462], ["Se", "4i", 0.256, 0, 0.5797], ["Se", "4i", 0.275, 0, 0.9042], ["Se", "4i", 0.4383, 0, 0.34], ["Se", "4i", 0.4789, 0, 0.1719]], "relaxed_in": "r²SCAN+rVV10", "starting_structure": "a calculated one from the Open Quantum Materials Database", "slab": {"atoms": 44, "thickness_A": 44.3, "surface_cell": {"a": 4.39, "b": 7.75, "gamma": 106.4}}}, "values": {"mean_surface_energy_J_per_m2": 0.46, "ionisation_energy_eV": [5.0, 4.71], "electron_affinity_eV": [4.06, 3.78], "ionisation_energy_hse06_eV": [5.23, 4.93], "electron_affinity_hse06_eV": [3.99, 3.7], "mean_tensile_surface_stress_averaged_over_directions_N_per_m": 0.1, "outer_atoms_move_out_from_slab_middle_A": [{"Se": 0.2}, {"Se": 0.03}]}, "ground_state": {"method": "r²SCAN+rVV10", "program": "dft", "energy_above_hull_meV_per_atom": 50, "magnetic_order": "none"}, "notes_on_the_results": {"notes": ["The values leave out spin–orbit coupling, which takes the crystal's gap from 0.93 to 0.62 eV, and can move both band edges. If it inverts the bands, the real face may have states that cross the gap.", "Another cut of this face gives 0.52 J/m²."]}, "run_times": {"this_property": ["The learned potential PET-OMat, first guess at the structure, which DFT may not use (22 atoms): 10 s on 4 vCPUs (AMD EPYC).", "The learned potential PET-OMat, screening and relaxations of candidate slabs, 3 runs (at most 128 atoms): from 70 s (1 face) to 12 min (16 faces) on 16 vCPUs, summing to 16 min.", "r²SCAN+rVV10 single point, 14 runs: from 8 s (22 atoms, 16 k-points, cell with vacuum) to 6.3 min (176 atoms, 4 k-points, cell with vacuum) on 16 vCPUs, summing to 21 min.", "r²SCAN+rVV10 relaxation in a fixed cell, 7 runs (cell with vacuum): from 34 s (22 atoms, 18 k-points, 4 steps) to 4.8 min (176 atoms, 2 k-points, 10 steps) on 16 vCPUs, summing to 19 min.", "r²SCAN+rVV10 single point with band energies, 5 runs: from 9 s (22 atoms, 20 k-points, bands at 1 k-point) to 21 min (176 atoms, 4 k-points, bands at 10 k-points, cell with vacuum) on 16 vCPUs, summing to 34 min.", "HSE06 single point with band energies (22 atoms, 20 k-points, bands at 4 k-points): 2.2 min on 32 vCPUs (Intel Xeon).", "HSE06 single point, 2 runs (cell with vacuum): 2.9 min (44 atoms, 6 k-points) and 3.8 min (22 atoms, 16 k-points) on 16 vCPUs.", "Together these used 27 vCPU-hours.", "These runs were for 4 cuts of its faces together."]}}